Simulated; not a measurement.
{"formula": "Co2RhCl8", "space_group": "C2/m", "property": "Bader charges", "method": {"name": "r²SCAN+U+rVV10 (U = 2.3 eV on Co), with Bader's analysis of the density", "program": "our DFT code", "known_error": "In our tests on over 100 crystals, our DFT code's and VASP's mean charges of an element differed by 0.01 e in the median, and by about 0.3 e at most, in perchlorates, where our DFT code's match a calculation with all the electrons."}, "notes": ["Sites are numbered by element in the order of the structure's list, and are given only where an element's atoms differ by 0.05 e or more.", "A Bader charge is not an oxidation state: in a salt it's usually smaller, and in an alloy it also counts how the atoms share the space.", "Our own script averages the atoms' charges, and gives any maximum of the density on a bond between two like atoms of a non-metal or metalloid to those atoms.", "Electrons between the atoms, as in an electride, count as an atom's unless the density has a maximum there.", "The remaining notes are on the crystal's structure and ground state.", "r²SCAN+U+rVV10 can choose the wrong magnetic order, or give one to a crystal that really has none.", "With a U, an order of the d orbitals can distort a crystal far more than it really does."], "caution": "The crystal's structure or ground state is in some doubt; see the notes after the results.", "values": {"mean_charges_e": {"Co": 1.26, "Rh": 1.13, "Cl": -0.46}, "charges_of_unlike_sites_e": {"Cl1": -0.47, "Cl2": -0.57, "Cl3": -0.4}, "mean_basin_volumes_Å3": {"Co": 10.4, "Rh": 12.6, "Cl": 25.6}}, "structure": {"cell": {"a": 11.144, "b": 7.034, "c": 6.084, "beta": 91.33}, "sites": [["Co", "4h", 0, -0.264, 0.5], ["Rh", "2a", 0, 0, 0], ["Cl", "4i", 0.1177, 0, 0.685], ["Cl", "4i", 0.3728, 0, 0.348], ["Cl", "8j", 0.1162, 0.2335, 0.1672]], "relaxed_in": "r²SCAN+U+rVV10 (U = 2.3 eV on Co)", "starting_structure": "a calculated one from the Alexandria database"}, "ground_state": {"method": "r²SCAN+U+rVV10", "program": "our DFT code", "energy_above_hull_meV_per_atom": 38, "magnetic_order": "antiferromagnetic", "kind_of_order_is_decided_in_this_method": false}, "notes_on_the_results": {"notes": ["The remaining notes are on the crystal's structure and ground state.", "The magnetic order is undecided, since the lowest states are too close to rank with confidence.", "The crystal comes out as a metal with its U, which suits insulators: a U favours moments, and an order of charges or orbitals that would open a gap can be missed.", "The ground state leaves out spin–orbit coupling, which is strong on Rh, and can change or remove the moments, and with them the order and any gap."]}, "run_times": {"this_property": ["Our DFT code, r²SCAN+U+rVV10 single point with Bader charges (22 atoms, 192 k-points, spin-polarised): 3.6 min on 16 vCPUs (Intel Xeon)."]}}